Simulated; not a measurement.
{"formula": "AlVO4", "space_group": "C2/m", "property": "point defect", "of": {"defect": "N on O's site", "site": ["O", "4i", 0.1405, 0, 0.0088]}, "method": {"name": "HSE06 supercell at one k-point, with the atoms held where r²SCAN left them after a search in PBEsol, and corrected for its size", "program": "VASP 6.6.1, with our DFT code for the band gap and the permittivities, and pydefect 0.10.1 for the correction"}, "notes": ["VASP then ran HSE06 on six of the defect's structures and on the perfect cell, with the atoms held. Those are the states that were stable in r²SCAN or might become so, and the hybrid hasn't tested any other charge. The valence-band top is the perfect cell's highest level, moved by r²SCAN's step from its k-point to the true top, and the gap of 3.9 eV is HSE06's by our DFT code.", "In such a compound of V, HSE06's gap may be too wide as well as too narrow, and the levels' depths err with it.", "The remaining notes are on the crystal's structure and ground state.", "In our tests on thirteen oxides of pentavalent V, the gap in r²SCAN was from 13% narrower than the measured one to 30% wider, and more often wider."], "caution": "Some of these results are doubtful; see the notes after them.", "structure": {"cell": {"a": 11.665, "b": 3.601, "c": 6.372, "beta": 107.87}, "sites": [["Al", "4i", 0.2053, 0, 0.3179], ["V", "4i", 0.1012, 0, 0.7386], ["O", "4i", 0.0515, 0, 0.3465], ["O", "4i", 0.1405, 0, 0.0088], ["O", "4i", 0.2616, 0, 0.6476], ["O", "4i", 0.3667, 0, 0.3027]], "relaxed_in": "r²SCAN", "starting_structure": "a calculated one from the Alexandria database"}, "values": {"host_band_gap_eV": 3.87, "stable_charges": [3, 2, -1], "further_charges_may_be_stable": true, "transition_levels": [{"charges": "+3/+2", "above_valence_band_eV": 1.31, "below_conduction_band_eV": 2.56}, {"charges": "+2/-1", "above_valence_band_eV": 1.96, "below_conduction_band_eV": 1.91}]}, "ground_state": {"method": "r²SCAN", "program": "our DFT code", "energy_above_hull_meV_per_atom": 11, "magnetic_order": "none"}, "notes_on_the_results": {"notes": ["Charges from +3 to −1 were calculated, in a supercell of 96 atoms whose images lie 9.6 Å apart. There, at one mean-value k-point, away from Γ, VASP relaxed 20 defect structures with PBEsol, and then, with r²SCAN, the best at each charge that the defect held. A relaxation stops, often at its first step in the second functional, once it is predicted to gain under 4 meV more in the first or 8 meV in the second, and that gain is counted. One that runs out of steps may have up to 50 meV left. The size correction (after Kumagai and Oba) uses a static permittivity of 11 to 32 by axis. Of three sites it is on the one that is lowest at a charge of −1, by 0.01 and 0.69 eV in PBEsol. Its other charges were started only there, and on another site its levels may differ. Of the four sites that O has, only three were calculated.", "As the Fermi level rises through the gap, the defect's charge goes from +3 to +2, then −1. (+3/+2) lies 1.31 eV above the valence-band top and 2.56 eV below the conduction-band bottom. (+2/−1) lies 1.96 eV above the valence-band top and 1.91 eV below the conduction-band bottom. It takes more than one electron at once (negative U), and there the charge +1 lies 0.39 eV higher and 0 lies 0.22 eV higher.", "Counting from the valence-band top, the study from r²SCAN's energies, in the same gap, has (+3/+2) at 1.30 eV; (+2/0) at 1.85 eV; (0/−1) at 1.89 eV.", "At a charge of −1, it has 1 V at 1.61 Å and 1 Al at 1.89 Å, where O had 1 V at 1.64 Å and 1 Al at 1.88 Å. At a charge of +2, with one unpaired electron and 52% of the atoms' spin on one N, it has 1 O at 1.31 Å, where O had 1 V at 1.64 Å and 1 Al at 1.88 Å (of which 1 Al is now 2.97 Å away and 1 V is now 1.85 Å away), and lies 1.2 Å off the site. At a charge of +3, it has 1 O at 1.23 Å, where O had 1 V at 1.64 Å and 1 Al at 1.88 Å (of which 1 Al is now 3.09 Å away and 1 V is now 1.92 Å away), and lies 1.2 Å off the site.", "At a charge of +3, HSE06 leaves a force of 1.5 eV/Å, net of any in the perfect cell, on an atom, so that state might gain up to some tenths of an eV by relaxing.", "No charge more positive than +3 was calculated, though it may reach one, so a level may be missing. Only the nearest neighbours are listed, so longer bonds may be left out.", "The remaining notes are on the crystal's structure and ground state.", "The crystal lies 11 meV per atom above another structure of this formula, one from the Materials Project in space group P-1."], "on_the_method": {"known_error": "Only two deep acceptors' levels were checked, which were 0.06 and 0.13 eV deeper than measured."}}, "run_times": {"this_property": ["Our DFT code, r²SCAN single point (12 atoms, 80 k-points): 7 s on 4 vCPUs (Intel Xeon).", "Our DFT code, HSE06 single point with band energies (12 atoms, 80 k-points, bands at 8 k-points): 76 s on 16 vCPUs (Intel Xeon).", "Our DFT code, r²SCAN single point with band energies (12 atoms, 196 k-points, bands at 4 k-points): 13 s on 4 vCPUs (Intel Xeon).", "Our DFT code, r²SCAN DFPT Γ-point phonons, permittivity and Born charges with their ground state (12 atoms, 120 k-points, further k-points of its own for the field's response): 20 s on 16 vCPUs (AMD EPYC).", "pydefect, finite-size charge corrections, 31 runs: 2 to 4 s each on 4 vCPUs, summing to 88 s.", "Its runs, timed or not, include those on the perfect crystal, and the semilocal search for the defect's structures."]}}